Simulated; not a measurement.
{"formula": "YAl3N4", "space_group": "Cm", "property": "Seebeck coefficient against doping and temperature", "of": {"carriers": "holes"}, "method": {"name": "Boltzmann equation at a constant relaxation time, on HSE06's bands with spin–orbit coupling, as our own script fitted them to its levels and r²SCAN's", "program": "The DFT code and BoltzTraP2 26.3.1"}, "notes": ["BoltzTraP2 interpolated the bands from 281 k-points that symmetry leaves distinct, and misses further points near the edges by about 1 meV.", "Each mass is that of one parabolic band with as many holes and the same conductivity or Seebeck coefficient.", "While one sign of carrier conducts, the coefficient depends on how the relaxation time changes with energy, and not on its length. The second set of values has scattering in proportion to the density of states, which in doped crystals missed measurements by more, nearly always falling short, and sometimes had the wrong sign.", "Doping only moves the Fermi level in the static crystal's bands, which is crude at 10²¹ per cm³. Phonon drag and polarons are left out, and whether the crystal can be so doped or so heated isn't calculated.", "The remaining notes are on the crystal's structure and ground state.", "The gap in r²SCAN is typically 20 to 30% too narrow, by our tests."], "caution": "Some of these results are doubtful; see the notes after them.", "structure": {"cell": {"a": 11.845, "b": 3.27, "c": 5.734, "beta": 118.32}, "sites": [["Y", "2a", 0, 0, 0], ["Al", "2a", 0.236, 0, 0.8851], ["Al", "2a", 0.4981, 0, 0.4855], ["Al", "2a", 0.7509, 0, 0.4139], ["N", "2a", 0.0531, 0, 0.6809], ["N", "2a", 0.3038, 0, 0.2897], ["N", "2a", 0.5733, 0, 0.2668], ["N", "2a", 0.7878, 0, 0.784]], "relaxed_in": "r²SCAN", "starting_structure": "an ordered model of a disordered alloy, made by putting other elements into a structure from the Materials Project or the Crystallography Open Database and relaxing it with the learned potential PET-OMat"}, "values": {"net_doping_per_cm3": [1e+18, 1e+19, 1e+20, 1e+21], "seebeck_coefficient_microvolt_per_K": {"300 K": [686, 488, 290, 99], "600 K": [746, 548, 350, 154], "900 K": [788, 590, 392, 198]}, "seebeck_coefficient_with_scattering_by_density_of_states_microvolt_per_K": {"300 K": [670, 472, 275, 86], "600 K": [724, 526, 327, 127], "900 K": [754, 556, 357, 157]}, "seebeck_coefficient_by_axis_microvolt_per_K": {"best conducting": {"300 K": [687, 488, 290, 98], "600 K": [742, 544, 345, 148], "900 K": [779, 580, 382, 185]}, "second": {"300 K": [686, 487, 289, 100], "600 K": [752, 553, 355, 163], "900 K": [799, 601, 403, 210]}, "third": {"300 K": [708, 510, 317, 148], "600 K": [837, 639, 442, 256], "900 K": [919, 722, 524, 329]}}, "conductivity_over_relaxation_time_1e18_per_ohm_m_s": {"300 K": [0.0097, 0.097, 0.96, 9.1], "600 K": [0.0085, 0.085, 0.85, 7.9], "900 K": [0.0072, 0.072, 0.71, 6.6]}, "conductivity_over_relaxation_time_by_axis_1e18_per_ohm_m_s": {"best conducting": {"300 K": [0.019, 0.19, 1.9, 18], "600 K": [0.017, 0.17, 1.7, 15], "900 K": [0.014, 0.14, 1.4, 12]}, "second": {"300 K": [0.0096, 0.096, 0.95, 8.9], "600 K": [0.0085, 0.085, 0.85, 8.0], "900 K": [0.0074, 0.074, 0.74, 7.0]}, "third": {"300 K": [0.00022, 0.0022, 0.022, 0.25], "600 K": [0.00029, 0.0029, 0.03, 0.34], "900 K": [0.00042, 0.0042, 0.043, 0.47]}}, "fermi_level_below_the_valence_band_top_eV": {"300 K": [-0.15, -0.09, -0.03, 0.06], "600 K": [-0.35, -0.23, -0.11, 0.04], "900 K": [-0.56, -0.38, -0.2, 0.0]}, "conductivity_mass_in_electron_masses": {"300 K": [2.9, 2.9, 2.9, 3.1], "600 K": [3.3, 3.3, 3.3, 3.6], "900 K": [3.9, 3.9, 4.0, 4.3]}, "seebeck_mass_in_electron_masses": {"300 K": [4.5, 4.5, 4.4, 3.5], "600 K": [3.5, 3.5, 3.5, 3.2], "900 K": [3.3, 3.3, 3.3, 3.1]}, "highest_power_factor_over_relaxation_time_1e10_W_per_m_K2_s": {"300 K": 11, "600 K": 19, "900 K": 26}, "doping_at_that_power_factor_per_cm3": {"300 K": 4e+20, "600 K": 8e+20, "900 K": 1e+21}, "seebeck_coefficient_at_that_power_factor_microvolt_per_K": {"300 K": 173, "600 K": 176, "900 K": 198}, "gap_of_these_bands_eV": 3.7}, "ground_state": {"method": "r²SCAN", "program": "dft", "energy_above_hull_meV_per_atom": 276, "magnetic_order": "none"}, "notes_on_the_results": {"notes": ["The bands are r²SCAN's, corrected by a fit to HSE06's own levels at 66 k-points. Near the edges the fit misses a point that is left out of it by about 2 meV, on average.", "The bands have a gap of 3.70 eV, against a gap of 2.98 eV in r²SCAN with spin–orbit coupling.", "Within 0.3 eV of their top, the valence bands have maxima at the zone-boundary point k = (0.5, 0.5, −0.5) (one valley) and at the zone-boundary point k = (0, 0, 0.5) (one valley, 0.25 eV lower). Here k is in the reciprocal axes of the conventional cell. Valleys with a barrier of under 15 meV between them count as one.", "The values without an axis are for grains of all orientations side by side. In so low a symmetry the axes are the conductivity's principal ones, which are found anew at each doping and temperature. It can conduct under 5% as well along the third as it does at best, so the coefficient there is of little use.", "The highest power factor is sought among the dopings of 10¹⁷ to 10²¹ per cm³ that give the coefficient the carriers' own sign, and leave the Fermi level within 0.5 eV of the gap. At 900 K it is still rising at one of those limits."], "on_the_method": {"known_error": "In our only tests with gaps over 1 eV in r²SCAN, on three oxides and TiCoSb, whose gaps reach 2.2 eV, it fell short of all 14 measured coefficients, typically by a third."}}, "run_times": {"this_property": ["r²SCAN+SOC single point with band energies, 4 runs (8 atoms, 96 k-points): from 8 s (bands at 18 k-points) to 14 s (bands at 112 k-points) on 16 vCPUs (AMD EPYC), summing to 44 s.", "r²SCAN+SOC single point with band energies (8 atoms, 96 k-points, bands at 8 k-points): 11 s on 4 vCPUs (AMD EPYC).", "Gaussian-process model of a hybrid's correction to the bands, 3 runs: 2 s each on 4 vCPUs (AMD EPYC), summing to 6 s.", "HSE06+SOC single point with band energies, 2 runs (8 atoms, 48 k-points, light settings): 49 s (bands at 20 k-points) and 56 s (bands at 28 k-points) on 16 vCPUs (AMD EPYC).", "BoltzTraP2, band interpolation and Boltzmann transport (8 atoms, 12 bands, 281 irreducible k-points): 11 s on 4 vCPUs (AMD EPYC).", "BoltzTraP2, band interpolation and search for valleys (8 atoms, 12 bands, 281 irreducible k-points): 6 s on 4 vCPUs (AMD EPYC).", "Together these used 42 vCPU-minutes."]}}